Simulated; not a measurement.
{"formula": "CaMn2Bi2", "space_group": "P2_1/m", "property": "relaxed structure and formation energy", "method": {"name": "r²SCAN", "program": "dft", "known_error": "On compounds other than oxides and halides in our tests, it missed measured formation enthalpies by 0.06 eV per atom and volumes by 1.6% on average. Its competing phases and elements may have used one too. Put on one zero, their energies agreed within 0.13 meV per atom in nine of ten, but about one magnetic run in fifty ended in another state."}, "notes": ["A learned potential took the relaxation's first steps, and DFT finished it. No distortion of lower symmetry was looked for, except any that an order of spins or orbitals brings, so the crystal may be unstable against one.", "The values with spin–orbit coupling rest on a further run, with no atom moved and the spins started along c. All the others leave it out. In our tests on four compounds of Pb, formation energies lay 0.12 eV per atom below measured enthalpies on average without the coupling, and 0.03 below with it.", "The hull is built from a list of measured and predicted phases of these elements, in the same method. Most of those were relaxed by a learned potential and then loosely by DFT, which in a few left the potential's cell as it was.", "In our tests the cohesive energies of 22 transition metals missed by 0.4 eV per atom on average, and a compound carries its elements' errors in proportion.", "Without spin–orbit coupling, which lowers free atoms of Tl, Pb, Bi and Po, the cohesive energy is too high.", "A label such as Mn1 counts that element's sites, in the structure's order.", "Without spin–orbit coupling, the gap in r²SCAN of a compound of Pb, Bi or Po can be far wider than the real one, as it is in PbTe and Bi₂Te₃.", "With spin–orbit coupling a gap in r²SCAN is usually too narrow, so it needn't be nearer the real one than the gap without.", "r²SCAN can choose the wrong magnetic order, or give one to a crystal that really has none."], "values": {"formation_energy_eV_per_atom": -0.388, "energy_above_hull_meV_per_atom": 33, "cohesive_energy_eV_per_atom": 3.01, "band_gap_eV": 0.17, "gap_is_direct": false, "least_direct_gap_eV": 0.31, "density_g_per_cm3": 7.12, "volume_Å3_per_atom": 26.49, "magnetic_order": "antiferromagnetic", "kind_of_order_is_decided_in_this_method": true, "net_moment_μB_per_formula_unit": 0.0, "formation_energy_with_spin_orbit_eV_per_atom": -0.36, "band_gap_with_spin_orbit_eV": 0.0, "dimensions_of_bonding": 3, "is_polar": false, "nearest_neighbours_Å": {"Mn–Bi": 2.77, "Ca–Bi": 3.23}, "neighbours": {"Ca": "6 Bi at 3.23 to 3.34 Å and 3 Mn at 3.72 Å", "Mn1": "5 Bi (1 at 2.87, 2 at 2.90 and 2 at 3.25 Å) and 3 Mn (2 at 3.07 and 1 at 3.23 Å)", "Mn2": "4 Bi (1 at 2.77, 1 at 2.79 and 2 at 2.85 Å), 5 Mn (2 at 3.07, 2 at 3.08 and 1 at 3.23 Å) and 2 Ca at 3.72 Å", "Bi1": "5 Mn (1 at 2.77, 2 at 2.85 and 2 at 3.25 Å) and 3 Ca (2 at 3.29 and 1 at 3.34 Å)", "Bi2": "4 Mn (1 at 2.79, 1 at 2.87 and 2 at 2.90 Å) and 3 Ca (2 at 3.23 and 1 at 3.25 Å)"}, "lowest_mixture_of_other_formulas": [{"formula": "CaMnBi2", "space_group": "P4/nmm", "share_of_atoms": 0.8, "formation_energy_eV_per_atom": -0.512, "structure_is_from": "the Materials Project"}, {"formula": "Mn", "share_of_atoms": 0.2}], "energy_above_that_mixture_meV_per_atom": 22}, "structure": {"cell": {"a": 7.609, "b": 4.389, "c": 7.949, "beta": 93.73}, "sites": [["Ca", "2e", 0.0162, 0.25, 0.2475], ["Mn", "2e", 0.4961, 0.25, 0.1825], ["Mn", "2e", 0.6205, 0.25, 0.579], ["Bi", "2e", 0.2603, 0.25, 0.6115], ["Bi", "2e", 0.7373, 0.25, 0.9193]], "relaxed_in": "r²SCAN", "before_relaxation": {"source": "a calculated one from the Open Quantum Materials Database", "space_group": "P2_1/m", "cell": {"a": 7.621, "b": 4.194, "c": 7.776, "beta": 95.54}, "sites": [["Ca", "2e", 0.0341, 0.25, 0.251], ["Mn", "2e", 0.5081, 0.25, 0.2181], ["Mn", "2e", 0.6141, 0.25, 0.5675], ["Bi", "2e", 0.2561, 0.25, 0.6334], ["Bi", "2e", 0.7156, 0.25, 0.9301]]}}, "notes_on_the_results": {"notes": ["The formation energy is relative to fcc Ca, antiferromagnetic δ-Mn (lower in r²SCAN than its usual form) and rhombohedral Bi.", "The crystal lies 33 meV per atom above another structure of this formula, one from the Materials Project in space group P-3m1. That structure has a formation energy of −0.421 eV per atom and 28.2 Å³ per atom, and is listed with 5 atoms in its primitive cell. On its own mesh of k-points, that structure's gap is 0.5 eV in r²SCAN (a full calculation may find another magnetic order, and a gap that differs by about 1 eV). The Materials Project or the COD lists a sample in that space group.", "The band gap is indirect, from a point near k = (0.23, 0, 0.32) to the zone-boundary point k = (0, 0.5, 0.5). The least direct gap lies at Γ. Here k is in the reciprocal axes of the conventional cell.", "With spin–orbit coupling any gap is at most 0.04 eV."]}, "run_times": {"relaxation_and_ground_state": ["r²SCAN single point, 2 runs (10 atoms, spin-polarised): 12 s (36 k-points) and 29 s (48 k-points) on 4 vCPUs (AMD EPYC).", "r²SCAN single point, 40 runs (spin-polarised): from 8 s (10 atoms, 168 k-points, light settings) to 22 s (10 atoms, 336 k-points) on 16 vCPUs, summing to 9.3 min.", "r²SCAN relaxation, 5 runs (spin-polarised): from 21 s (10 atoms, 150 k-points, 6 steps) to 54 s (10 atoms, 150 k-points, 7 steps) on 16 vCPUs, summing to 2.9 min.", "r²SCAN single point with band energies, 2 runs (10 atoms, 168 k-points, spin-polarised): 26 s (bands at 163 k-points) and 26 s (bands at 37 k-points) on 16 vCPUs (AMD EPYC).", "r²SCAN+SOC single point with band energies (10 atoms, 48 k-points, bands at 11 k-points): 2.4 min on 16 vCPUs (Intel Xeon).", "Together these used 4.2 vCPU-hours."]}}